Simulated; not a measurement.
{"material": "amorphous SiO₂/largely crystalline HfO₂ with an oxide layer of 75% Ti and 25% W", "family": "dipole layers between amorphous silica and largely crystalline hafnia", "design": {"dopant": "W", "codopant": "Ti", "share": 75}, "added_cations_1e14_per_cm2": {"Ti": 5.44, "W": 1.81}, "method": "Learned potentials made this structure. NEP89 quenched the two films, and PET-MAD relaxed them, and then, with every mass set to 25 u, melted the middle of the stack at 5000 K, held it at 3200 K for 4.5 ps, cooled it to 1400 K in 9 ps and then to 100 K, and relaxed it. r²SCAN at 500 eV (PAW, Γ point, dipole correction) then relaxed it for up to 12 steps, towards 0.12 eV/Å. Atoms tagged 0 stayed where the potentials put them, and those tagged 2 moved as one body. The undoped stacks' and crystalline oxides' values were calculated beforehand in the DFT code, with the same PAW files. A threshold shift is the vacuum step of a blank, which is the same stack with a layer of HfO₂, less this stack's.", "check_against_measurements": "This method missed its check: for six elements, differences between mean shifts were 0.32 V off, where 0.25 was allowed and predicting no change gives 0.44. That supports a large change's direction, and not its size. The other quantities are unchecked. Measured with Ti alone, in other stacks: about +0.25 V for 1 nm of its oxide (Maeng et al., Applied Physics Letters 96, 082905, 2010). No measured shift was compared for W.", "limits": "There is no silicon channel, gate metal or fixed charge, and the layer was put at the interface by hand. The potentials have no explicit long-range electrostatics. PET-MAD's energies favour large dipoles more than r²SCAN's do, so it probably exaggerates differences between layers. The slab's free faces can set its gap. The melt's height is fixed by an assumed volume for each oxide, which the added thickness mostly repeats.", "note": "This is one small glass. Its step scatters from glass to glass by 0.6 to 1.2 V, depending on the layer, so only the mean of many is a prediction. A state's shares are as the DFT code divides it among the atoms, and another division would give other shares.", "zero_of_the_shifts": "The blank only adds HfO₂ to HfO₂, which should shift nothing, yet its vacuum step lies 0.26 ± 0.05 V from that of the stack with no layer, for an unknown cause. So the zero of these shifts is unsure by about that much, and those from the blank were mostly more negative than the measured ones. This layer's mean shift is negative from the blank and positive from the stack with no layer, so the calculation doesn't show which way it moves a threshold.", "threshold_shift_of_all_cells_V": {"mean": -0.244, "standard_error": 0.078, "cells": 125, "mean_from_the_stack_with_no_layer": 0.011}, "r2SCAN": {"vacuum_step_hafnia_less_silica_eV": -1.581, "slab_gap_eV": 2.457, "highest_filled_state_shares": {"Si": 0.0, "O": 0.95, "Hf": 0.04, "Ti": 0.01, "W": 0.0}, "lowest_empty_state_shares": {"Si": 0.0, "O": 0.28, "Hf": 0.02, "Ti": 0.48, "W": 0.23}, "threshold_shift_V": -0.113, "largest_force_left_eV_per_angstrom": 0.37, "dopants": {"Ti": {"effective_coordination_number": 4.38, "oxygen_bond_angstrom": 1.872, "share_of_its_oxygens_on_Si": 0.12, "share_of_its_oxygens_on_Hf": 0.64}, "W": {"effective_coordination_number": 4.86, "oxygen_bond_angstrom": 1.846, "share_of_its_oxygens_on_Si": 0.3, "share_of_its_oxygens_on_Hf": 0.2}}, "Si_O_Si_bridges": 45, "oxygens_on_one_Si": 7, "O_O_bonds": 0}, "structure_from_the_learned_potentials": {"cell_angstrom": [10.5, 10.5, 30.0], "elements": "Si O O O O O Si O O O O O Si Si O Si O O O Si O O O Si O Si Si Si O O Si Si O Si Si Si O O O Si Si O Si O O Si O O O O O Si O Si O O O O Si O Si O Si O O O O O O O O O O O O O O O Hf Hf O O O O O Hf Hf Hf Hf O O O O O O O Hf O Hf Hf O Hf O Hf Hf O O O O O Hf O O O O O O Hf O O O Hf O O Hf Hf O Hf O O Hf O Hf Hf O Hf O O O O O O Hf Hf O O Ti W O Ti O O W O O O Ti O O O O Ti O O O Ti O Ti O O", "tags": "11011111001111111000010010000111011000100000100000101010101000101110011111122212122121211121221121222221222111211212211212111112221221221112221111111111111111111111111111", "positions_angstrom": [[9.786, 2.136, 11.941], [0.656, 5.517, 12.973], [5.498, 1.942, 8.057], [3.344, 7.426, 14.816], [8.516, 1.162, 12.146], [3.879, 7.597, 10.21], [2.584, 6.774, 9.72], [2.34, 2.425, 14.428], [8.62, 5.064, 6.957], [3.021, 6.167, 8.263], [3.2, 1.091, 12.422], [6.932, 5.131, 12.478], [5.214, 8.289, 10.782], [7.169, 0.876, 12.989], [3.129, 5.182, 13.553], [7.02, 5.565, 14.122], [6.281, 7.288, 11.46], [2.45, 4.68, 6.054], [6.457, 4.384, 8.286], [3.416, 8.642, 6.518], [3.221, 0.674, 7.697], [7.8, 5.849, 9.693], [1.993, 8.897, 7.314], [6.089, 3.212, 7.235], [9.001, 6.382, 11.779], [8.752, 9.887, 7.579], [2.376, 6.126, 6.748], [6.188, 8.374, 8.069], [5.011, 3.895, 6.231], [4.05, 1.337, 10.112], [2.068, 5.044, 12.365], [4.471, 0.665, 11.532], [9.232, 0.253, 6.28], [7.458, 6.146, 11.279], [9.573, 5.244, 12.808], [0.744, 7.982, 7.841], [3.233, 3.182, 8.05], [9.786, 8.64, 7.752], [1.2, 7.598, 9.38], [7.53, 5.58, 8.073], [8.826, 3.444, 6.858], [0.48, 1.343, 7.897], [0.002, 1.269, 6.338], [3.533, 9.895, 5.488], [2.32, 5.755, 10.936], [3.462, 3.5, 6.45], [7.404, 2.807, 6.387], [4.726, 8.61, 7.451], [8.807, 0.345, 8.898], [3.287, 2.171, 5.544], [0.853, 5.341, 16.81], [3.953, 1.818, 8.599], [0.53, 1.558, 12.827], [2.821, 0.724, 6.091], [2.092, 3.462, 11.964], [9.991, 2.781, 5.931], [5.878, 1.236, 12.074], [9.069, 2.975, 8.4], [3.873, 5.89, 14.825], [6.768, 6.92, 7.651], [9.789, 1.638, 8.958], [0.836, 6.633, 6.91], [2.041, 2.114, 12.813], [7.237, 9.408, 7.405], [4.652, 9.56, 11.606], [10.316, 1.936, 10.425], [9.471, 3.684, 12.252], [3.229, 7.18, 5.837], [1.272, 0.677, 5.577], [5.403, 5.853, 14.427], [7.182, 1.894, 14.235], [6.119, 8.862, 9.579], [1.146, 3.617, 18.616], [9.019, 5.357, 20.892], [8.991, 1.865, 20.864], [10.142, 5.414, 24.463], [2.085, 5.42, 24.502], [7.653, 3.672, 22.694], [2.526, 2.045, 19.2], [0.937, 0.165, 24.083], [2.584, 10.111, 14.486], [10.179, 3.664, 22.506], [2.086, 8.914, 24.502], [9.541, 1.049, 18.584], [4.886, 5.426, 24.444], [0.008, 0.195, 20.347], [3.517, 8.919, 22.968], [0.012, 3.731, 20.464], [2.584, 5.353, 18.063], [3.807, 8.988, 20.647], [4.888, 1.926, 24.446], [1.044, 8.814, 20.558], [10.179, 7.166, 22.506], [4.928, 7.171, 22.486], [1.067, 1.992, 20.668], [3.714, 6.993, 18.828], [8.77, 5.422, 22.99], [6.302, 1.876, 20.522], [8.769, 1.922, 22.99], [0.937, 7.167, 24.085], [7.655, 7.174, 22.695], [6.178, 0.174, 24.078], [4.886, 8.924, 24.442], [2.479, 8.754, 19.029], [0.938, 3.666, 24.085], [2.399, 0.166, 22.684], [4.926, 3.669, 22.489], [0.509, 7.962, 15.595], [6.941, 10.486, 18.716], [3.932, 5.409, 20.924], [6.179, 3.673, 24.077], [2.538, 2.016, 17.151], [9.804, 9.134, 17.956], [7.326, 5.424, 24.507], [3.809, 1.914, 20.808], [2.401, 3.669, 22.687], [10.142, 8.922, 24.462], [7.842, 8.618, 19.101], [6.412, 5.429, 20.762], [2.088, 1.916, 24.502], [1.122, 5.396, 20.512], [6.179, 7.174, 24.074], [6.654, 6.938, 18.872], [1.664, 0.183, 19.056], [5.099, 7.05, 20.343], [10.076, 7.041, 17.087], [4.394, 0.518, 18.605], [3.518, 1.919, 22.97], [7.329, 1.925, 24.512], [7.651, 0.176, 22.696], [5.113, 3.754, 20.389], [7.326, 8.925, 24.508], [3.517, 5.421, 22.97], [5.324, 0.09, 20.416], [2.398, 7.169, 22.683], [8.769, 8.925, 22.988], [8.995, 9.09, 20.707], [9.406, 2.661, 16.245], [3.736, 3.793, 18.878], [4.926, 0.172, 22.489], [10.146, 1.916, 24.458], [10.177, 0.162, 22.503], [0.069, 7.041, 20.454], [7.78, 2.062, 19.179], [0.901, 0.422, 16.111], [3.5, 5.31, 16.316], [2.195, 8.602, 15.474], [2.621, 1.096, 15.624], [8.575, 10.255, 15.73], [9.862, 0.159, 16.983], [6.962, 4.358, 15.326], [7.117, 9.875, 13.631], [7.365, 8.85, 15.264], [6.323, 8.817, 20.522], [7.244, 7.331, 14.295], [6.684, 3.847, 18.959], [7.614, 2.799, 15.684], [2.813, 9.165, 17.071], [1.192, 7.173, 18.512], [8.771, 5.401, 14.192], [5.917, 9.321, 16.217], [5.587, 0.47, 17.217], [9.12, 3.716, 18.974], [8.887, 5.327, 17.153], [6.751, 1.914, 17.134], [10.108, 4.031, 17.296], [8.135, 7.907, 16.647], [7.706, 5.39, 19.41], [4.46, 0.96, 15.841], [9.123, 6.939, 19.046]]}, "structure_after_r2SCAN": {"cell_angstrom": [10.5, 10.5, 30.0], "elements": "Si O O O O O Si O O O O O Si Si O Si O O O Si O O O Si O Si Si Si O O Si Si O Si Si Si O O O Si Si O Si O O Si O O O O O Si O Si O O O O Si O Si O Si O O O O O O O O O O O O O O O Hf Hf O O O O O Hf Hf Hf Hf O O O O O O O Hf O Hf Hf O Hf O Hf Hf O O O O O Hf O O O O O O Hf O O O Hf O O Hf Hf O Hf O O Hf O Hf Hf O Hf O O O O O O Hf Hf O O Ti W O Ti O O W O O O Ti O O O O Ti O O O Ti O Ti O O", "tags": "11011111001111111000010010000111011000100000100000101010101000101110011111122212122121211121221121222221222111211212211212111112221221221112221111111111111111111111111111", "positions_angstrom": [[9.683, 2.052, 11.897], [0.584, 5.318, 13.046], [5.498, 1.942, 8.057], [2.95, 7.397, 14.617], [8.37, 1.118, 12.032], [3.905, 7.513, 10.271], [2.575, 6.763, 9.73], [2.381, 2.459, 14.262], [8.62, 5.064, 6.957], [3.021, 6.167, 8.263], [2.965, 0.966, 12.247], [6.777, 5.199, 12.46], [5.217, 8.295, 10.789], [7.101, 0.968, 13.038], [3.148, 5.129, 13.448], [6.846, 5.676, 14.091], [6.369, 7.405, 11.486], [2.45, 4.68, 6.054], [6.457, 4.384, 8.286], [3.416, 8.642, 6.518], [3.221, 0.674, 7.697], [7.792, 5.859, 9.715], [1.993, 8.897, 7.314], [6.089, 3.212, 7.235], [8.957, 6.296, 11.907], [8.752, 9.887, 7.579], [2.376, 6.126, 6.748], [6.188, 8.374, 8.069], [5.011, 3.895, 6.231], [4.115, 1.368, 10.115], [2.004, 4.981, 12.334], [4.39, 0.665, 11.549], [9.232, 0.253, 6.28], [7.437, 6.171, 11.295], [9.498, 5.061, 12.828], [0.744, 7.982, 7.841], [3.233, 3.182, 8.05], [9.786, 8.64, 7.752], [1.213, 7.615, 9.378], [7.53, 5.58, 8.073], [8.826, 3.444, 6.858], [0.48, 1.343, 7.897], [0.002, 1.269, 6.338], [3.533, 9.895, 5.488], [2.191, 5.767, 10.938], [3.462, 3.5, 6.45], [7.404, 2.807, 6.387], [4.726, 8.61, 7.451], [8.807, 0.345, 8.898], [3.287, 2.171, 5.544], [0.978, 5.459, 16.682], [3.953, 1.818, 8.599], [0.403, 1.553, 12.861], [2.821, 0.724, 6.091], [2.014, 3.418, 11.858], [9.991, 2.781, 5.931], [5.689, 1.295, 12.295], [9.069, 2.975, 8.4], [3.792, 6.013, 14.672], [6.768, 6.92, 7.651], [9.789, 1.638, 8.958], [0.836, 6.633, 6.91], [1.923, 2.075, 12.711], [7.237, 9.408, 7.405], [4.646, 9.574, 11.586], [10.326, 1.858, 10.43], [9.351, 3.605, 12.106], [3.229, 7.18, 5.837], [1.272, 0.677, 5.577], [5.307, 6.324, 14.264], [7.368, 2.079, 14.187], [6.085, 8.873, 9.568], [1.315, 3.718, 18.508], [9.152, 5.368, 20.781], [9.17, 1.874, 20.702], [10.298, 5.442, 24.342], [2.241, 5.448, 24.381], [7.809, 3.7, 22.573], [2.678, 2.083, 19.057], [1.093, 0.193, 23.962], [3.055, 10.175, 14.498], [10.335, 3.692, 22.384], [2.242, 8.942, 24.381], [9.754, 1.117, 18.333], [5.043, 5.454, 24.323], [0.16, 0.206, 20.195], [3.673, 8.947, 22.846], [0.163, 3.76, 20.339], [2.728, 5.395, 17.936], [3.952, 9.028, 20.518], [5.044, 1.953, 24.324], [1.179, 8.839, 20.483], [10.335, 7.194, 22.385], [5.084, 7.199, 22.364], [1.223, 2.015, 20.506], [3.836, 6.994, 18.746], [8.926, 5.45, 22.869], [6.486, 1.93, 20.398], [8.926, 1.95, 22.868], [1.093, 7.195, 23.963], [7.811, 7.202, 22.573], [6.334, 0.202, 23.956], [5.043, 8.951, 24.32], [2.59, 8.732, 18.967], [1.095, 3.694, 23.963], [2.555, 0.194, 22.563], [5.083, 3.697, 22.368], [0.387, 8.204, 15.577], [7.127, 10.6, 18.588], [4.074, 5.43, 20.803], [6.336, 3.701, 23.956], [2.571, 2.086, 17.006], [10.034, 9.162, 18.003], [7.483, 5.452, 24.386], [3.971, 1.933, 20.674], [2.558, 3.697, 22.566], [10.298, 8.95, 24.34], [7.944, 8.667, 18.983], [6.546, 5.46, 20.688], [2.245, 1.943, 24.381], [1.24, 5.426, 20.503], [6.336, 7.202, 23.953], [6.759, 6.96, 18.795], [1.849, 0.185, 18.926], [5.232, 7.09, 20.233], [10.177, 7.099, 17.048], [4.604, 0.7, 18.424], [3.674, 1.946, 22.849], [7.486, 1.953, 24.391], [7.807, 0.203, 22.574], [5.261, 3.782, 20.267], [7.483, 8.953, 24.387], [3.674, 5.449, 22.848], [5.466, 0.189, 20.269], [2.555, 7.197, 22.561], [8.925, 8.952, 22.867], [9.129, 9.134, 20.593], [9.609, 2.92, 15.962], [3.892, 3.822, 18.744], [5.082, 0.2, 22.367], [10.303, 1.944, 24.337], [10.334, 0.19, 22.382], [0.186, 7.062, 20.356], [7.967, 2.117, 19.021], [1.189, 0.288, 15.921], [3.606, 5.391, 16.176], [2.136, 8.77, 15.409], [2.876, 1.209, 15.482], [8.797, 10.208, 15.61], [10.133, 0.058, 16.861], [6.576, 4.546, 15.299], [7.096, 9.972, 13.703], [7.491, 8.904, 15.266], [6.441, 8.893, 20.372], [7.526, 7.3, 14.376], [6.823, 3.895, 18.856], [7.792, 3.244, 15.465], [2.902, 8.973, 16.991], [1.298, 7.142, 18.473], [8.589, 4.983, 14.182], [6.048, 9.494, 16.175], [5.859, 0.704, 17.066], [9.274, 3.778, 18.827], [8.984, 5.389, 16.967], [7.102, 2.086, 16.948], [10.263, 4.114, 17.151], [8.145, 8.074, 16.793], [7.819, 5.432, 19.33], [4.703, 1.314, 15.732], [9.213, 6.962, 18.965]]}, "run_times": ["melt and quench of 2 cells with the learned potential PET-MAD, 64 runs (170 atoms): 3,708 to 6,446 s each on 4 vCPUs (AMD EPYC).", "r²SCAN relaxation, 128 runs (170 atoms): 111 to 1,023 s each on 16 vCPUs (AMD EPYC, Intel Xeon).", "HSE06 single point, 4 runs (170 atoms): 633 to 946 s each on 16 vCPUs (AMD EPYC, Intel Xeon)."]}